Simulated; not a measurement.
{"formula": "LaFe2P2", "space_group": "I4/mmm", "property": "magnetic ground state among collinear orders", "method": {"name": "r²SCAN", "program": "dft", "known_error": "On metals of V to Ni other than oxides and halides in our tests, it told rightly whether a magnet has a net moment or is an antiferromagnet in 82 of 96, made strong magnets' net moments 14% too large on average, and gave moments to 13 of 22 that have no magnetic order."}, "notes": ["The moments are spins alone, and a site's is that within a sphere whose radius is about 0.4 of its atom's shortest bond.", "r²SCAN puts the magnetic metals Cr, Fe and Co too low in energy beside many of their compounds, so one that has been made can seem unstable, most of all where that element is among its competing phases.", "In square sheets of Fe in tetrahedra, r²SCAN gives moments that are too large, and often a gap. Real crystals with such sheets are mostly metals, with smaller moments or, as in FeSe and LiFeAs, no magnetic order.", "r²SCAN can give a metal moments that are too large, or that the real one lacks, and can choose the wrong order."], "caution": "Some of these results are doubtful; see the notes after them.", "structure": {"cell": {"a": 3.807, "c": 11.661}, "sites": [["La", "2a", 0, 0, 0], ["Fe", "4d", 0, 0.5, 0.25], ["P", "4e", 0, 0, 0.3578]], "relaxed_in": "r²SCAN", "starting_structure": "a calculated one from the Materials Project"}, "values": {"magnetic_order": "antiferromagnetic", "kind_of_order_is_decided_in_this_method": true, "net_moment_μB_per_formula_unit": 0.0, "site_moments_μB": {"Fe": [2.34, -2.34]}, "list_of_orders": [{"order": "the ground state's order (spins opposed in half of the Fe–Fe pairs at 2.69 Å and all at 5.83 Å)", "energy_meV_per_magnetic_atom": -175}, {"order": "spins opposed in half of the Fe–Fe pairs at 2.69 Å and none at 5.83 Å", "energy_meV_per_magnetic_atom": -169}, {"order": "spins opposed in all of the Fe–Fe pairs at 2.69 Å and none at 5.83 Å", "energy_meV_per_magnetic_atom": -44}, {"order": "spins opposed in all of the Fe–Fe pairs at 2.69 Å and all at 5.83 Å", "energy_meV_per_magnetic_atom": -9.3}, {"order": "parallel spins", "energy_meV_per_magnetic_atom": 0}]}, "ground_state": {"method": "r²SCAN", "program": "dft", "energy_above_hull_meV_per_atom": 7}, "notes_on_the_results": {"notes": ["By their coarse meshes of k-points, the list's energies can be several meV off.", "Spins are opposed in half of the Fe–Fe pairs at 2.69 Å and in all at 3.81 Å.", "This is the lowest state found from 22 collinear starts. The list's distances and energies, per Fe, are from rougher runs with fewer k-points, on one structure close to the final one. With the two compared states relaxed and with the full k-points, this state lies 107 meV per Fe below the state without moments. The list leaves out further states, from +18.3 up.", "In its magnetic order, a distortion strains the crystal by up to 1.5%, which is averaged out in the structure that is given."]}}